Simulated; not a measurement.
{"formula": "NaScS2", "space_group": "R-3m", "property": "lattice thermal conductivity", "of": {"temperature_K": 600}, "method": {"name": "the phonons' Boltzmann equation with three-phonon, four-phonon and isotope scattering, and wave-like tunnelling between branches, on forces from r²SCAN", "program": "The DFT code, phono3py 4.13 and FourPhonon 1.3, with our own scripts for the force constants", "known_error": "In our test of r²SCAN near 300 K on 44 crystals that are bonded in three dimensions, it lay typically 13% above single crystals' measured values and 50% above polycrystals', and one in ten was off by a factor of 2."}, "notes": ["The crystal is taken as perfectly ordered, and any mixing of its elements on one kind of site, as in a solid solution, would usually lower the conductivity, and greatly if their masses differ widely.", "The conductivity is a mean over directions, for the perfect lattice as it is at 0 K, whether or not that survives to this temperature.", "The force constants were fitted to the forces in 108 randomly displaced supercells, with Born charges found by perturbation theory with r²SCAN.", "The strongest bonds set the cubic forces' share, which says little of a loosely held atom.", "The carriers' medians are weighted by the heat that each mode carries, and that of the free path needn't be the product of the other two. These medians follow whichever modes still carry the heat, so more scattering can raise them.", "The carriers' speed along a direction is only its part that way, and the figures that name no direction are of the mean.", "Branches are counted from the lowest at each wavevector.", "The phonons' mesh has 3,969 wavevectors, and a listed mode's share of the heat is that of all its equivalent wavevectors together. The modes nearest Γ also stand for the longer waves that the mesh misses, so their shares, and those of the lowest frequencies, depend on the mesh. The four-phonon rates are sampled at random, so the lifetime and share of a mode that is scattered mostly that way can be far off.", "Tunnelling between branches is in the conductivity, and is left out of the shares of the heat and of the medians.", "Wavevectors q are in the reciprocal axes of the conventional cell.", "The remaining notes are on the crystal's structure and ground state.", "The gap in r²SCAN is typically 20 to 30% too narrow, by our tests."], "values": {"conductivity_W_per_m_K": 2.9, "conductivity_by_axis_W_per_m_K": {"a": 3.6, "b": 3.6, "c": 1.5}, "isotopically_pure_conductivity_W_per_m_K": 2.9, "conductivity_in_100_nm_grains_W_per_m_K": 2.6, "conductivity_by_axis_within_one_100_nm_grain_W_per_m_K": {"a": 3.3, "b": 3.3, "c": 1.2}, "frequency_below_which_heat_is_carried_in_100_nm_grains_cm-1": {"50%": 116, "90%": 272}, "percent_of_heat_by_the_lowest_three_branches_in_100_nm_grains": 71, "lattice_thermal_diffusivity_mm2_per_s": 1.5, "isochoric_heat_capacity_MJ_per_m3_K": 2.01, "heat_carriers": {"median_free_path_nm": 5.8, "median_speed_km_per_s": 3.0, "median_lifetime_ps": 1.9, "percent_of_heat_capacity_that_carries_half_the_heat": 4.8}, "heat_carriers_along_the_best_direction": {"median_speed_km_per_s": 2.3, "median_lifetime_ps": 1.9, "percent_of_heat_capacity_that_carries_half_the_heat": 3.2}, "heat_carriers_along_the_worst_direction": {"median_speed_km_per_s": 2.0, "median_lifetime_ps": 2.6, "percent_of_heat_capacity_that_carries_half_the_heat": 0.7}, "frequency_below_which_heat_is_carried_cm-1": {"50%": 109, "90%": 263}, "percent_of_heat_by_frequency_cm-1": {"0 to 50": 19, "50 to 100": 25, "100 to 150": 30, "150 to 200": 9, "200 to 250": 5, "250 to 300": 7, "300 to 350": 5}, "percent_of_heat_by_branch": {"1": 27, "2": 25, "3": 22, "4": 2, "5": 6, "6": 3, "7 to 12": 15}, "modes_that_carry_the_most_heat": [{"branch": 3, "at": "q = (1/21, 0, 0)", "equivalent_wavevectors": 6, "frequency_cm-1": 34, "speed_km_per_s": 6.9, "lifetime_ps": 12, "percent_of_heat": 2.7}, {"branch": 2, "at": "q = (1/21, 0, 1/3)", "equivalent_wavevectors": 6, "frequency_cm-1": 28, "speed_km_per_s": 3.7, "lifetime_ps": 34, "percent_of_heat": 2.2}, {"branch": 1, "at": "q = (0, 1/21, 1/3)", "equivalent_wavevectors": 6, "frequency_cm-1": 28, "speed_km_per_s": 3.7, "lifetime_ps": 26, "percent_of_heat": 1.8}, {"branch": 3, "at": "q = (0, 0, 1/3)", "equivalent_wavevectors": 2, "frequency_cm-1": 32, "speed_km_per_s": 5.6, "lifetime_ps": 26, "percent_of_heat": 1.7}, {"branch": 2, "at": "q = (1/21, 0, 0)", "equivalent_wavevectors": 6, "frequency_cm-1": 20, "speed_km_per_s": 4.2, "lifetime_ps": 18, "percent_of_heat": 1.5}, {"branch": 1, "at": "q = (1/21, 0, 1/3)", "equivalent_wavevectors": 6, "frequency_cm-1": 26, "speed_km_per_s": 3.4, "lifetime_ps": 18, "percent_of_heat": 1.0}, {"branch": 2, "at": "q = (2/21, 0, 1/3)", "equivalent_wavevectors": 6, "frequency_cm-1": 41, "speed_km_per_s": 3.6, "lifetime_ps": 22, "percent_of_heat": 1.0}, {"branch": 3, "at": "q = (1/21, 1/21, 0)", "equivalent_wavevectors": 6, "frequency_cm-1": 58, "speed_km_per_s": 6.6, "lifetime_ps": 5.2, "percent_of_heat": 0.9}], "heat_capacity_weighted_anharmonic_linewidth_percent_of_frequency": 3.5, "that_linewidth_without_four_phonon_scattering_percent": 2.1, "cubic_forces_at_classical_thermal_displacements_percent_of_harmonic": 27, "four_phonon_percent_of_heat_carrying_phonons_scattering": 23, "tunnelling_percent_of_conductivity": 8}, "structure": {"cell": {"a": 3.76, "c": 19.697}, "sites": [["Na", "3a", 0, 0, 0], ["Sc", "3b", 0, 0, 0.5], ["S", "6c", 0, 0, 0.2391]], "relaxed_in": "r²SCAN", "starting_structure": "a calculated one from the Materials Project"}, "ground_state": {"method": "r²SCAN", "program": "dft", "energy_above_hull_meV_per_atom": 0, "magnetic_order": "none"}, "notes_on_the_results": {"notes": ["The conductivity would be 42% higher without four-phonon scattering, and 1% lower in the relaxation-time approximation.", "Our own correction for the longest sound waves, which phono3py's mesh samples poorly, gives 5% of the conductivity.", "The grains' walls are taken to scatter every phonon. The conductivity in grains includes 0.23 W/(m K) of tunnelling, which was calculated again with the walls' scattering added to the modes' widths. The values by axis within one grain include tunnelling.", "Tunnelling isn't calculated again for the mean values without four-phonon scattering and with one isotope of each element, but is held at 0.23 W/(m K).", "By the fitted force constants, the lowest optical mode at Γ is 145 cm⁻¹, moving the atoms mostly perpendicular to c, with 78% of its kinetic energy on Na and 20% on Sc; and the lowest mode of the waves that double the cell, at q = (0, 0, 3/2), is 65 cm⁻¹, moving the atoms mostly perpendicular to c, with 51% of its kinetic energy on S and 49% on Sc. A mode can be low because its atoms are heavy, so these shares needn't show which atom is held most loosely.", "A separate calculation of its harmonic spectrum, by frozen waves, found no imaginary mode at its own wavevectors."]}, "run_times": {"this_property": ["Drawing of randomly displaced supercells: 1 s on 4 vCPUs (AMD EPYC).", "r²SCAN single point, 14 runs: from 6 s (32 atoms, 18 k-points) to 15 s (32 atoms, 24 k-points) on 16 vCPUs, summing to 2.3 min.", "r²SCAN single point, 98 runs: from 5 s (16 atoms, 20 k-points) to 38 s (32 atoms, 2×2×2 k-mesh) on 4 vCPUs, summing to 23 min.", "r²SCAN DFPT permittivity and Born charges with their ground state (4 atoms, 196 k-points, further k-points of its own for the field's response): 8 s on 4 vCPUs (Intel Xeon 6975P-C).", "phono3py and FourPhonon, phonon Boltzmann transport with three-phonon scattering and randomly sampled four-phonon processes, after a fit of force constants to given forces (4 atoms, 3,969 three-phonon q-points): 4.4 min on 16 vCPUs (AMD EPYC).", "Together these used 3.3 vCPU-hours."]}}